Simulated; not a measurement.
{"formula": "La2MgCSb", "space_group": "P4/mmm", "property": "plasma frequency and Fermi velocity", "method": {"name": "r²SCAN", "program": "The DFT code and BoltzTraP2 26.3.1", "known_error": "In our tests on 28 metals, its plasma frequencies missed the measured ones by 13% in the median and were mostly too high, most of all in the magnets Fe and FeSn, at 1.7 and 2.6 times the measured."}, "notes": ["BoltzTraP2 interpolated the bands from 165 irreducible k-points. The sums over the Fermi surface are at 300 K, without spin–orbit coupling. The plasma frequency is Drude's, unscreened. All electrons are taken to have one mean free path λ, which isn't calculated. Correlations that make electrons heavier are left out."], "values": {"plasma_frequency_eV": 3.51, "rms_fermi_velocity_1e5_m_per_s": 5.68, "resistivity_times_mean_free_path_1e-16_ohm_m2": 23.2, "lowest_plasma_frequency_eV": 3.11, "highest_plasma_frequency_eV": 4.18, "resistivity_times_mean_free_path_along_best_axis_1e-16_ohm_m2": 17.5, "resistivity_times_mean_free_path_along_worst_axis_1e-16_ohm_m2": 27.7}, "structure": {"cell": {"a": 5.313, "c": 4.407}, "sites": [["La", "2e", 0, 0.5, 0.5], ["Mg", "1a", 0, 0, 0], ["C", "1b", 0, 0, 0.5], ["Sb", "1c", 0.5, 0.5, 0]], "relaxed_in": "r²SCAN", "starting_structure": "a calculated one from the Alexandria database"}, "ground_state": {"method": "r²SCAN", "program": "dft", "energy_above_hull_meV_per_atom": 114, "magnetic_order": "none"}, "notes_on_the_results": {"notes": ["The plasma frequency is 3.11 eV in the ab plane and 4.18 along c, with a root mean square of 3.51. On their own k-mesh, these sums have 0.36 states per eV and atom at the Fermi level.", "The resistivity times λ is 27.7 × 10⁻¹⁶ Ω m² in the ab plane and 17.5 along c, with a harmonic mean of 23.2."]}, "run_times": {"this_property": ["r²SCAN single point with band energies, 3 runs (5 atoms, 360 k-points): from 12 s (bands at 70 k-points) to 28 s (bands at 320 k-points) on 4 vCPUs (Intel Xeon), summing to 56 s.", "BoltzTraP2, band interpolation and Boltzmann transport, 2 runs (5 atoms, 5 bands): 6 s (70 irreducible k-points) and 8 s (165 irreducible k-points) on 4 vCPUs (AMD EPYC).", "Together these used 4.7 vCPU-minutes."]}}